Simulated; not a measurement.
{"formula": "Sc5RhZn4", "space_group": "P4/mmm", "property": "electric field gradients and quadrupole couplings", "method": {"name": "r²SCAN", "program": "dft", "known_error": "In our tests on 74 crystals, 83 quadrupole couplings of various elements lay typically 10% from the measured ones, and within 25% four times in five, though small ones can be far off."}, "notes": ["The gradients are for atoms at rest. Vzz is the tensor's principal value of largest size. A coupling is the size of eQVzz/h, for the isotope's tabulated quadrupole moment Q (Stone, IAEA, INDC(NDS)-0833, 2021). A site's number counts its element's sites in the structure's order."], "caution": "Some of these results are doubtful; see the notes after them.", "values": {"sites": {"Sc1": {"Vzz_1e21_V_per_m2": 0.0}, "Sc2": {"Vzz_1e21_V_per_m2": -0.17, "asymmetry": 0.0, "Vzz_axis": "along c", "isotope": "45Sc", "quadrupole_coupling_size_MHz": 0.904, "highest_NQR_line_MHz": 0.194}, "Sc3": {"Vzz_1e21_V_per_m2": -0.11, "asymmetry": 0.0, "Vzz_axis": "along c (towards a neighbouring Sc)", "isotope": "45Sc", "quadrupole_coupling_size_MHz": 0.599, "highest_NQR_line_MHz": 0.128}, "Rh": {"Vzz_1e21_V_per_m2": -2.26, "asymmetry": 0.0}, "Zn1": {"Vzz_1e21_V_per_m2": -0.09, "asymmetry": 0.0, "isotope": "67Zn", "quadrupole_coupling_size_MHz": 0.273, "highest_NQR_line_MHz": 0.082}, "Zn2": {"Vzz_1e21_V_per_m2": 0.44, "asymmetry": 0.0, "isotope": "67Zn", "quadrupole_coupling_size_MHz": 1.3, "highest_NQR_line_MHz": 0.391}}}, "structure": {"cell": {"a": 3.298, "c": 16.616}, "sites": [["Sc", "1a", 0, 0, 0], ["Sc", "2g", 0, 0, 0.2028], ["Sc", "2g", 0, 0, 0.4062], ["Rh", "1d", 0.5, 0.5, 0.5], ["Zn", "2h", 0.5, 0.5, 0.1013], ["Zn", "2h", 0.5, 0.5, 0.3034]], "relaxed_in": "r²SCAN", "starting_structure": "a calculated one from the Alexandria database"}, "ground_state": {"method": "r²SCAN", "program": "dft", "energy_above_hull_meV_per_atom": 7, "magnetic_order": "none"}, "notes_on_the_results": {"notes": ["At Sc2, a coarser mesh of k-points changes the gradient by 5%.", "At Sc1, Vzz is under 0.005 in size, and is counted as zero.", "At Rh, Zn1 and Zn2, a coarser mesh of k-points may change the gradient by up to a quarter, or by 0.04 × 10²¹ V/m² where it is small."]}, "run_times": {"this_property": ["r²SCAN single point with electric field gradients (10 atoms, 2,166 k-points): 13 s on 16 vCPUs (AMD EPYC).", "r²SCAN single point with electric field gradients (10 atoms, 1,024 k-points): 32 s on 4 vCPUs (AMD EPYC).", "Together these used 5.6 vCPU-minutes."]}}